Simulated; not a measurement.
{"formula": "C11H18F3NO3", "space_group": "P2_1/m", "property": "relaxed structure and formation energy", "method": {"name": "r²SCAN+rVV10", "program": "dft", "known_error": "On molecular and organic crystals with hydrogen in our tests, none with a Hubbard U, it put 14 formation energies 0.1 eV per atom below their measured enthalpies, and made volumes 5% too small, on average. Its competing phases and elements may have used any of our builds. Put on one zero, their energies agreed within 0.13 meV per atom in nine of ten, but about one magnetic run in fifty ended in another state."}, "notes": ["The hull is built from a list of measured and predicted phases of these elements, in the same method. Most of those were relaxed by a learned potential and then loosely by DFT, which in a few left the potential's cell as it was.", "The formation energy leaves out zero-point energy, which matters with so much hydrogen, and in our tests those of compounds rich in N–H bonds lay 0.06 to 0.19 eV per atom below their measured enthalpies.", "The cohesive energy is relative to free atoms, and not to free molecules.", "An organic compound can lie far above the hull and still keep, since its bonds change only over high barriers.", "The groups are judged by their atoms' distances, and leave out bonds to metals.", "A label such as C1 counts that element's sites, in the structure's order.", "The formation energy is relative to graphite, H₂ molecules, O₂ molecules, N₂ molecules and F₂ molecules.", "Our list of phases has no other structure of this formula, so none was compared.", "In a crystal of molecules, the gap in r²SCAN+rVV10 was typically 35 to 45% narrower than by G₀W₀ in our tests."], "values": {"formation_energy_eV_per_atom": -0.505, "energy_above_hull_meV_per_atom": 179, "cohesive_energy_eV_per_atom": 4.47, "band_gap_eV": 4.15, "gap_is_direct": true, "least_direct_gap_eV": 4.15, "density_g_per_cm3": 1.42, "volume_Å3_per_atom": 8.73, "magnetic_order": "none", "covalent_groups_of_non_metals_per_formula_unit": {"C2F3O2": 1, "C9H18NO": 1}, "dimensions_of_bonding": 0, "is_polar": false, "nearest_neighbours_Å": {"H–N": 1.04, "C–H": 1.09, "C–O": 1.22, "C–F": 1.34, "C–N": 1.52}, "neighbours": {"C1": "3 F (1 at 1.34 and 2 at 1.35 Å) and 1 C at 1.56 Å", "C2": "1 O at 1.22 Å and 2 C at 1.50 Å", "C3": "2 O at 1.24 and 1.25 Å (130° apart) and 1 C at 1.56 Å", "C4 and C6": "3 H at 1.09 Å and 1 C at 1.52 to 1.53 Å", "C5": "1 N at 1.52 Å and 3 C (1 at 1.52, 1 at 1.53 and 1 at 1.54 Å)", "C7": "2 H at 1.09 and 1.10 Å (109° apart) and 2 C at 1.50 and 1.54 Å (C–C–C 112°)", "H1": "1 N at 1.05 Å, facing 1 O at 1.71 Å (N–H···O 167°)", "H2": "1 N at 1.04 Å, facing 1 O at 1.80 Å (N–H···O 172°)", "H3, H4, H5, H6, H7, H8, H9 and H10": "1 C at 1.09 to 1.10 Å", "O1, O2 and O3": "1 C at 1.22 to 1.25 Å", "N": "2 H at 1.04 and 1.05 Å (108° apart) and 2 C at 1.52 Å (C–N–C 120°)", "F1 and F2": "1 C at 1.34 to 1.35 Å"}, "lowest_mixture_of_other_formulas": [{"formula": "C", "share_of_atoms": 0.264}, {"formula": "NH4HF2", "space_group": "Pmna", "share_of_atoms": 0.222, "formation_energy_eV_per_atom": -1.183, "structure_is_from": "the Materials Project"}, {"formula": "CH4", "space_group": "I-43m", "share_of_atoms": 0.208, "formation_energy_eV_per_atom": -0.258, "structure_is_from": "the Materials Project"}, {"formula": "H2O", "space_group": "R-3", "share_of_atoms": 0.167, "formation_energy_eV_per_atom": -1.067, "structure_is_from": "the Materials Project"}, {"formula": "(H3O)F", "space_group": "Pnma", "share_of_atoms": 0.139, "formation_energy_eV_per_atom": -1.363, "structure_is_from": "the Materials Project"}], "energy_above_that_mixture_meV_per_atom": 179}, "structure": {"cell": {"a": 6.513, "b": 8.979, "c": 10.931, "beta": 100.55}, "sites": [["C", "2e", 0.0917, 0.25, 0.0671], ["C", "2e", 0.582, 0.25, 0.5798], ["C", "2e", 0.9187, 0.25, 0.948], ["C", "4f", 0.1856, 0.0733, 0.6204], ["C", "4f", 0.3829, 0.1038, 0.7159], ["C", "4f", 0.4081, 0.5154, 0.8165], ["C", "4f", 0.4226, 0.6099, 0.3452], ["H", "2e", 0.2332, 0.25, 0.8203], ["H", "2e", 0.4977, 0.25, 0.8571], ["H", "4f", 0.0462, 0.0929, 0.6603], ["H", "4f", 0.1756, 0.1392, 0.5358], ["H", "4f", 0.1891, 0.5437, 0.5939], ["H", "4f", 0.2691, 0.5224, 0.8587], ["H", "4f", 0.2837, 0.612, 0.2715], ["H", "4f", 0.43, 0.623, 0.7747], ["H", "4f", 0.4191, 0.5108, 0.4022], ["H", "4f", 0.4567, 0.5073, 0.1111], ["O", "2e", 0.5882, 0.25, 0.469], ["O", "2e", 0.7374, 0.25, 0.9686], ["O", "2e", 0.9817, 0.25, 0.8466], ["N", "2e", 0.3707, 0.25, 0.7834], ["F", "2e", 0.2849, 0.25, 0.04], ["F", "4f", 0.0774, 0.1291, 0.1382]], "relaxed_in": "r²SCAN+rVV10", "before_relaxation": {"source": "a measured one from the Crystallography Open Database", "space_group": "P2_1/m", "cell": {"a": 6.612, "b": 9.139, "c": 11.302, "beta": 100.45}, "sites": [["C", "2e", 0.0753, 0.25, 0.0594], ["C", "2e", 0.5778, 0.25, 0.5858], ["C", "2e", 0.9125, 0.25, 0.9437], ["C", "4f", 0.1837, 0.0754, 0.6257], ["C", "4f", 0.3789, 0.1051, 0.7181], ["C", "4f", 0.4052, 0.5123, 0.8154], ["C", "4f", 0.4304, 0.6116, 0.3424], ["H", "2e", 0.253, 0.25, 0.815], ["H", "2e", 0.472, 0.25, 0.848], ["H", "4f", 0.0642, 0.0767, 0.6659], ["H", "4f", 0.1677, 0.1512, 0.5634], ["H", "4f", 0.1943, 0.5207, 0.5888], ["H", "4f", 0.283, 0.5145, 0.8531], ["H", "4f", 0.3049, 0.6051, 0.2798], ["H", "4f", 0.423, 0.6078, 0.7793], ["H", "4f", 0.4317, 0.5262, 0.3964], ["H", "4f", 0.4734, 0.51, 0.1236], ["O", "2e", 0.5941, 0.25, 0.4814], ["O", "2e", 0.7321, 0.25, 0.9604], ["O", "2e", 0.9797, 0.25, 0.8476], ["N", "2e", 0.3673, 0.25, 0.7834], ["F", "2e", 0.268, 0.25, 0.0403], ["F", "4f", 0.0631, 0.1323, 0.1246]]}}, "measured": ["Measured at 173 K: a = 6.612 Å, b = 9.139 Å, c = 11.302 Å and β = 100.45° (Breitung et al., Acta Crystallographica E, 2003; COD 2202068). The relaxed volume is 6.4% smaller. In the measured cell, the relaxed fractional coordinates put every atom but H within 0.17 Å of its measured place, and every H within 0.35 Å. A measured place of H is often rough, above all where it was found with X-rays, which hardly see H and put it too near the atom that it is bonded to. One C atom's 3 nearest F in the measured crystal lie at a mean of 1.32 Å, and in the relaxed one the same atoms lie at a mean of 1.35 Å. Either the calculation or the measurement may be at fault, since published coordinates are often much less sure than the cell."], "notes_on_the_results": {"notes": ["DFT reaches this structure both by itself and after a learned potential has taken the relaxation's first steps. No distortion of lower symmetry was looked for, except any that an order of spins or orbitals brings, so the crystal may be unstable against one.", "Its volume ends 6% smaller than in the measured structure from which it began. The calculation leaves out thermal and zero-point expansion.", "The strongest bonds, judged by their lengths, form separate C₉H₁₈ON and C₂O₂F₃ groups, and the shortest contact between those is H–O at 1.71 Å. Between atoms other than H it is O–N at 2.75 Å.", "No moments survive from a start with parallel spins.", "The band gap is direct, at the zone-boundary point k = (0, 0, 0.5). The valence bands are as high at Γ, to within 0.01 eV. Here k is in the reciprocal axes of the conventional cell."]}, "run_times": {"relaxation_and_ground_state": ["The learned potential PET-MAD, first guess at the structure, which DFT may not use (72 atoms): 39 s on 4 vCPUs (AMD EPYC).", "r²SCAN+rVV10 single point, 2 runs (72 atoms, 16 k-points, spin-polarised): 9 s each on 16 vCPUs (AMD EPYC).", "r²SCAN+rVV10 relaxation, 4 runs (72 atoms): from 11 s (12 k-points, 6 steps) to 50 s (16 k-points, 12 steps) on 16 vCPUs, summing to 1.7 min.", "r²SCAN+rVV10 single point with band energies, 2 runs (72 atoms, 16 k-points): 21 s (bands at 21 k-points) and 38 s (bands at 69 k-points) on 16 vCPUs (Intel Xeon).", "Together these used 50 vCPU-minutes."]}}